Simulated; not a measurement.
{"step": "CH3C(O)2CHC(CH3)O* → CH3C(CH)O* + CH3C(O)O*", "face": "Cu(111)", "about": "Part of a network of reactions for the thermal atomic layer deposition of Cu on itself. The slab was cut from the crystal at rev-vdW-DF2's lattice (a = 3.608 Å), and is 6.2 Å thick, with its lowest 50% of atoms held. In rev-vdW-DF2's tests of this slab with Cl, CO and an adatom, a finer k-mesh than the energies' moved an energy of adsorption by up to 0.02 eV (1.4%), a wider cell (where the site was the same) by 0.03 eV (2.2%), and more held layers by 0.04 eV (3.0%), where the percentages are of those energies' mean size.", "method": "Plane-wave PAW DFT in our DFT code. rev-vdW-DF2 made the structures and vibrations, from starts that learned potentials proposed, and r²SCAN+rVV10, optB88-vdW and RPBE are single points on those structures. optB88-vdW is close kin to rev-vdW-DF2, so their agreement shows little, and RPBE has no dispersion, so it binds large fragments too weakly. A star marks what is adsorbed. Each fragment is alone in its cell on a clean face, where a film that grows is crowded and rough. Energies are electronic, with no zero-point energy unless they say so. The slab is Cu64, with its lowest 32 atoms held, in a cell of 0.90 nm² by 25 Å, with a dipole correction. Its k-mesh is 2×2 shifted for structures and 4×4 shifted for energies, which are extrapolated from a Gaussian smearing of 0.2 eV. Each energy had a search for lower electronic states. rev-vdW-DF2's also tested for a magnet, and the other methods have spin only where it found one. Wavenumbers are with the slab held still, so by the reduced mass the stretch of a bond to one of its atoms is too low, by up to about half where that atom is much the lighter. Reactants and products are each at their lowest found, and apart, from runs that aren't among those timed here. Atoms count as bonded within 1.22 times the sum of their covalent radii plus 0.1 Å, and hollows of different stacking aren't told apart.", "search": "The learned potential PET-MAD began 18 scans and 40 guesses with the bonds half made, and refined the lowest, which it also tried at 24 other places. Another learned potential climbed from 32 copies of the lowest tops. DFT tried 4 of the lowest paths, and a lower one may exist. Moves between sites and conformers are taken to be faster than the step. One calculator jumped between all these structures, which is the likely cause of any warning on its trajectory's energy.", "known_errors": ["Against 15 barriers of small molecules on Ru, Rh, Ir and NiAl, derived from measurements (three are those of functionals that match molecular beams, one of them RPBE), the mean absolute error was 0.41 eV (46% of the mean size) in rev-vdW-DF2, 0.50 (55%) in r²SCAN+rVV10, 0.35 (39%) in optB88-vdW and 0.16 (18%) in RPBE. On average rev-vdW-DF2 put the 7 from the gas 0.56 eV (77%) too low, the 5 splittings on the surface 0.29 eV (31%) too low and the 3 recombinations 0.28 eV (22%) too high. In rev-vdW-DF2, 29 differences between them of over 0.2 eV (0.87 on average) were 58% off, and 86% had the right sign. So rev-vdW-DF2 missed our pass mark (0.2 eV and 25%, with differences under 50% off and 85% right in sign). RPBE met it. Trends between faces are barely tested. No measured case had a halogen, a precursor or a large ligand, or was on Mo or a silicide.", "A random 162 steps were searched again on PET-MAD alone, about three times as hard and from another seed. In rev-vdW-DF2 its top was over 0.1 eV lower (about 14% of a typical barrier) in 24, and that much higher in 11. Only 10 of the lower ones were converged saddles that lead to the products, and those were at most 0.5 eV lower.", "As a test of the program alone, VASP made r²SCAN+rVV10 single points on the same structures for 1099 steps of smaller fragments without spin. Its barriers differed from our DFT code's by a mean 0.004 eV (0.6% of their mean size), and by at most 0.03."], "outcome": "The top is a saddle that was converged on DFT's forces, with a negative curvature along its mode. DFT relaxations from its two sides gave the structures before and after it. Those could stop at 0.05 eV/Å, so either may be a shelf and no true minimum.", "top_above_the_reactants_eV": {"rev-vdW-DF2": 0.43, "r²SCAN+rVV10": 0.45, "optB88-vdW": 0.49, "RPBE": 0.36, "range": "0.13 eV, 30% of their mean size (0.06 eV without RPBE)"}, "reaction_energy_eV": {"rev-vdW-DF2": -0.78, "r²SCAN+rVV10": -0.72, "optB88-vdW": -0.73, "RPBE": -1.37, "range": "0.65 eV, 72% of their mean size (0.06 eV without RPBE)", "signs": "agree"}, "rates": {"about": "By transition-state theory, at kT/h over the highest in free energy of the top and the two sides, with no tunnelling, diffusion or count of equivalent paths. Where two fragments meet, a constant is per site, and is to be multiplied by both coverages. The adsorbate's atoms vibrate harmonically on a rigid slab, with imaginary modes and those under 50 cm⁻¹ raised to that, which understates the entropy of what is loosely bound.", "°C": [200, 300, 400], "forward": {"rev-vdW-DF2_zero_point_change_to_the_top_eV": -0.07, "rev-vdW-DF2_prefactor_over_the_top_at_300_°C_per_s": "2.3e+13", "log10_rate_constant_per_s": {"rev-vdW-DF2": [9.5, 10.2, 10.8], "r²SCAN+rVV10": [9.2, 10.0, 10.5], "optB88-vdW": [8.8, 9.6, 10.2], "RPBE": [10.2, 10.8, 11.3], "range": [1.4, 1.2, 1.1], "range_without_RPBE": [0.7, 0.6, 0.6]}}, "backward": {"rev-vdW-DF2_zero_point_change_to_the_top_eV": -0.02, "rev-vdW-DF2_prefactor_over_the_top_at_300_°C_per_s": "6.7e+10", "log10_rate_constant_per_s": {"rev-vdW-DF2": [-1.8, 0.4, 1.9], "r²SCAN+rVV10": [-1.4, 0.7, 2.2], "optB88-vdW": [-2.0, 0.3, 1.8], "RPBE": [-7.4, -4.2, -2.0], "range": [6.0, 4.9, 4.2], "range_without_RPBE": [0.6, 0.4, 0.4]}}}, "in_rev-vdW-DF2": {"apart": {"CH3C(O)2CHC(CH3)O*": "O to 3 Cu; O to 2 Cu (×2)", "CH3C(O)O*": "O to 1 Cu (×2)", "CH3C(CH)O*": "C to 3 Cu; O to 1 Cu"}, "along_the_path": {"before": {"eV_against_the_top_on_the_structures_mesh": -0.13, "parting_C7–C9_Å": 1.57, "bonded": "O to 1 Cu (×2); C to 1 Cu; O to 3 Cu"}, "top": {"eV_against_the_top_on_the_structures_mesh": 0.0, "parting_C7–C9_Å": 1.91, "bonded": "O to 1 Cu (×2); C to 2 Cu; O to 3 Cu"}, "after": {"eV_against_the_top_on_the_structures_mesh": -1.28, "parting_C7–C9_Å": 3.62, "bonded": "O to 1 Cu (×3); C to 3 Cu"}}, "at_the_top": {"bonds_to_the_slab_Å": {"O6–Cu(s)": [2.0], "C7–Cu(s)": [2.1, 2.26], "O14–Cu(s)": [1.96], "O15–Cu(s)": [1.99, 2.1, 2.19]}, "own_bonds_Å": {"C1–C5": 1.51, "C5–O6": 1.29, "C5–C7": 1.44, "C7–C9": 1.91, "C9–C10": 1.52, "C9–O14": 1.31, "C9–O15": 1.41}, "bader_charge_e": -1.52, "bader_charges_e": {"C1": 0.01, "C5": 0.72, "O6": -1.11, "C7": -0.35, "C9": 1.19, "C10": 0.04, "O14": -1.11, "O15": -1.07}, "work_function_eV": {"clean": 5.02, "with_it": 4.51}, "d_band_centre_of_the_bonded_atoms_when_clean_eV": -2.44, "largest_move_of_a_slab_atom_Å": 0.12, "wavenumbers_cm-1": "359i 57 83 99 112 121 158 183 213 236 262 275 311 315 478 498 523 558 608 628 743 876 933 951 979 992 1011 1071 1114 1235 1273 1337 1338 1373 1418 1423 1427 1435 2941 2947 2950 3004 3021 3043 3049", "structure_Å": "C1 0.00 0.00 3.48; H2 0.52 -0.27 4.41; H3 -1.06 -0.29 3.56; H4 0.08 1.09 3.36; C5 0.69 -0.69 2.33; O6 1.84 -0.22 1.99; C7 0.14 -1.88 1.74; H8 -0.81 -2.17 2.20; C9 1.11 -3.47 2.19; C10 1.47 -3.27 3.65; H11 1.99 -4.18 3.98; H12 2.15 -2.41 3.77; H13 0.57 -3.14 4.25; O14 0.24 -4.43 1.97; O15 2.27 -3.52 1.40; Cu(s) 2.38 -0.36 0.07; Cu(s) 0.97 -2.55 -0.07; Cu(s) -0.29 -0.44 0.06; Cu(s) -0.24 -4.87 0.11; Cu(s) 3.62 -2.59 0.08; Cu(s) 2.35 -4.94 0.00"}}, "run_times": ["a search for a fragment's poses with the learned potential PET-MAD (79 atoms): 639 s on 16 vCPUs (AMD EPYC).", "a search for a step's saddles with the learned potential PET-MAD (79 atoms): 1,095 s on 16 vCPUs (AMD EPYC).", "rev-vdW-DF2 search for a saddle and its ends in our DFT code, with the learned potential PET-MAD choosing the steps, 2 runs (79 atoms): 489 to 809 s each on 16 vCPUs (Intel Xeon).", "rev-vdW-DF2 relaxation of a slab in our DFT code (64 atoms): 33 s on 16 vCPUs (AMD EPYC).", "rev-vdW-DF2 single point on a slab in our DFT code, with a search for lower electronic states, 3 runs (64 to 79 atoms): 22 to 405 s each on 16 vCPUs (AMD EPYC).", "r²SCAN+rVV10 single point on a slab in our DFT code, with a search for lower electronic states, 2 runs (64 to 79 atoms): 210 to 439 s each on 16 vCPUs (AMD EPYC, Intel Xeon).", "optB88-vdW single point on a slab in our DFT code, with a search for lower electronic states, 2 runs (64 to 79 atoms): 73 to 82 s each on 16 vCPUs (AMD EPYC, Intel Xeon).", "RPBE single point on a slab in our DFT code, with a search for lower electronic states, 2 runs (64 to 79 atoms): 50 to 72 s each on 16 vCPUs (AMD EPYC).", "searches for saddles and their ends with a learned potential, and not DFT (79 atoms): 22 s on one shared H100.", "rev-vdW-DF2 force constants of an adsorbate by finite differences in our DFT code, 3 runs (79 atoms): 481 to 1,569 s each on 16 vCPUs (AMD EPYC, Intel Xeon)."]}